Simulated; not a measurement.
{"material": "amorphous SiO₂/largely crystalline HfO₂ with an oxide layer of 50% Ge and 50% Ho", "family": "dipole layers between amorphous silica and largely crystalline hafnia", "design": {"dopant": "Ho", "codopant": "Ge", "share": 50}, "added_cations_1e14_per_cm2": {"Ge": 3.63, "Ho": 3.63}, "method": "Learned potentials made this structure. NEP89 quenched the two films, and PET-MAD relaxed them, and then, with every mass set to 25 u, melted the middle of the stack at 5000 K, held it at 3200 K for 4.5 ps, cooled it to 1400 K in 9 ps and then to 100 K, and relaxed it. r²SCAN in our DFT code at 500 eV (PAW, Γ point, dipole correction) then relaxed it for up to 12 steps, towards 0.12 eV/Å. Atoms tagged 0 stayed where the potentials put them, and those tagged 2 moved as one body. The undoped stacks' and crystalline oxides' values were calculated beforehand in our DFT code, with the same PAW files. A threshold shift is the vacuum step of a blank, which is the same stack with a layer of HfO₂, less this stack's. The learned potential is poor for open 4f shells, so it melted Y in place of Ho, and only the DFT relaxation tells the two apart. There Ho is trivalent, with its 4f electrons held in the core, so their levels are left out of the gap.", "check_against_measurements": "This method missed its check: for six elements, differences between mean shifts were 0.32 V off, where 0.25 was allowed and predicting no change gives 0.44. That supports a large change's direction, and not its size. The other quantities are unchecked. No measured shift was compared for Ge. No measured shift was compared for Ho.", "limits": "There is no silicon channel, gate metal or fixed charge, and the layer was put at the interface by hand. The potentials have no explicit long-range electrostatics. PET-MAD's energies favour large dipoles more than r²SCAN's do, so it probably exaggerates differences between layers. The slab's free faces can set its gap. The melt's height is fixed by an assumed volume for each oxide, which the added thickness mostly repeats.", "note": "This is one small glass. Its step scatters from glass to glass by 0.6 to 1.2 V, depending on the layer, so only the mean of many is a prediction. A state's shares are as our DFT code divides it among the atoms, and another division would give other shares.", "caution": "Some of these results are doubtful; see the notes after them.", "zero_of_the_shifts": "The blank only adds HfO₂ to HfO₂, which should shift nothing, yet its vacuum step lies 0.26 ± 0.05 V from that of the stack with no layer, for an unknown cause. So the zero of these shifts is unsure by about that much, and those from the blank were mostly more negative than the measured ones. This layer's mean shift is negative from the blank and positive from the stack with no layer, so the calculation doesn't show which way it moves a threshold.", "threshold_shift_of_all_cells_V": {"mean": -0.225, "standard_error": 0.069, "cells": 126, "mean_from_the_stack_with_no_layer": 0.033}, "r2SCAN": {"vacuum_step_hafnia_less_silica_eV": 0.089, "slab_gap_eV": 3.562, "highest_filled_state_shares": {"O": 0.93, "Si": 0.0, "Hf": 0.05, "Ho": 0.01, "Ge": 0.0}, "lowest_empty_state_shares": {"O": 0.73, "Si": 0.25, "Hf": 0.01, "Ho": 0.01, "Ge": 0.0}, "threshold_shift_V": -1.633, "largest_force_left_eV_per_angstrom": 0.24, "dopants": {"Ge": {"effective_coordination_number": 4.45, "oxygen_bond_angstrom": 1.804, "share_of_its_oxygens_on_Si": 0.06, "share_of_its_oxygens_on_Hf": 0.88}, "Ho": {"effective_coordination_number": 5.33, "oxygen_bond_angstrom": 2.228, "share_of_its_oxygens_on_Si": 0.35, "share_of_its_oxygens_on_Hf": 0.8}}, "Si_O_Si_bridges": 44, "oxygens_on_one_Si": 8, "O_O_bonds": 0}, "structure_from_the_learned_potentials": {"cell_angstrom": [10.5, 10.5, 29.0], "elements": "O Si Si Si O O O Si O O O O O O O Si O O Si Si O O Si O O Si O O Si O Si O Si O Si O O O Si O O O O O Si Si O O O Si O O O O Si O O Si O O O O O Si O Si O Si Si Si O O O O O Hf O Hf O O Hf Hf Hf Hf Hf O O O Hf O O O O Hf O Hf O O O O O O O O O O O O O Hf O Hf Hf O Hf Hf O O O O Hf Hf O O O Hf O O Hf O Hf Hf Hf O O O Hf O O O O Hf O O O Ho Ge Ge O O O O Ge Ho Ho O Ge O O O O O O Ho O O", "tags": "1110101001101010110001001000111010000111111011110110101010000101001110101111211111112121212222212212122212221221222111112111222111222211221221211111111111111111111111", "positions_angstrom": [[8.843, 9.29, 13.195], [6.073, 8.942, 10.345], [1.134, 9.94, 10.922], [6.634, 8.382, 7.427], [7.138, 4.678, 13.904], [3.826, 2.789, 8.742], [5.344, 10.325, 10.816], [9.465, 2.589, 8.194], [0.504, 2.255, 7.73], [6.638, 2.769, 18.061], [0.287, 8.668, 10.43], [0.215, 10.23, 7.688], [2.243, 7.624, 9.194], [9.564, 5.928, 6.007], [4.803, 7.908, 10.158], [0.152, 10.073, 6.052], [4.815, 10.42, 20.015], [6.939, 5.363, 11.356], [8.408, 1.641, 5.758], [4.251, 2.934, 7.202], [5.741, 6.997, 7.428], [10.087, 4.694, 14.98], [5.97, 5.375, 7.349], [7.142, 5.053, 6.286], [8.652, 6.626, 12.73], [5.689, 0.572, 6.02], [8.088, 7.968, 6.883], [10.138, 7.206, 8.317], [8.644, 2.599, 11.208], [10.236, 5.484, 17.749], [6.349, 4.262, 10.332], [8.391, 1.663, 7.392], [3.575, 3.129, 10.311], [6.766, 9.087, 8.869], [2.854, 0.858, 6.065], [1.548, 0.157, 5.393], [4.211, 0.313, 5.35], [1.196, 0.677, 9.9], [0.643, 7.338, 9.546], [1.025, 6.546, 15.46], [2.305, 4.059, 10.742], [3.943, 0.183, 13.173], [9.464, 2.399, 9.814], [4.683, 4.481, 6.902], [9.672, 0.196, 13.113], [3.244, 7.834, 10.458], [7.059, 8.419, 11.5], [8.872, 1.317, 12.197], [3.076, 2.492, 6.14], [8.008, 5.129, 12.598], [0.605, 6.025, 10.488], [6.43, 4.784, 8.785], [7.125, 2.855, 10.647], [9.149, 4.119, 7.798], [7.824, 8.041, 12.916], [2.651, 0.53, 7.676], [2.799, 9.45, 11.044], [9.586, 7.378, 6.784], [9.504, 0.503, 5.359], [8.792, 3.213, 5.359], [6.974, 1.133, 5.169], [3.488, 1.681, 11.044], [6.045, 9.573, 6.514], [1.381, 5.123, 14.617], [5.433, 1.809, 7.056], [8.686, 4.574, 6.304], [7.944, 2.309, 15.691], [4.018, 0.277, 11.631], [1.776, 5.432, 11.47], [1.196, 0.878, 8.309], [4.826, 4.017, 10.799], [10.424, 8.464, 5.887], [8.387, 2.602, 20.176], [2.006, 9.082, 16.194], [1.2, 2.43, 19.861], [10.191, 6.593, 19.471], [10.213, 1.276, 22.016], [3.06, 4.666, 19.464], [5.006, 7.884, 20.171], [8.603, 5.138, 19.754], [2.814, 7.203, 16.256], [10.032, 3.644, 19.473], [10.133, 9.509, 19.727], [6.59, 9.437, 19.758], [6.713, 5.055, 23.404], [8.722, 7.887, 20.231], [4.964, 9.007, 23.769], [5.226, 2.661, 20.21], [4.965, 7.639, 22.298], [1.105, 5.077, 19.845], [3.209, 3.805, 21.819], [6.713, 6.523, 22.01], [10.216, 3.805, 21.822], [10.213, 5.054, 23.407], [3.211, 1.276, 22.013], [8.135, 1.176, 17.81], [4.96, 3.758, 23.769], [1.466, 9.004, 23.77], [6.793, 7.789, 14.14], [10.212, 6.524, 22.014], [8.376, 10.485, 19.598], [1.465, 3.757, 23.781], [1.462, 0.947, 23.831], [8.463, 0.95, 23.83], [1.704, 3.506, 14.984], [8.459, 6.202, 23.828], [6.72, 3.803, 21.821], [4.964, 0.948, 23.823], [5.161, 5.382, 19.253], [4.964, 2.389, 22.298], [6.72, 9.052, 21.815], [3.282, 3.502, 16.386], [1.462, 7.639, 22.296], [1.462, 6.2, 23.828], [8.464, 7.641, 22.296], [6.98, 8.486, 16.239], [4.257, 1.733, 16.416], [10.31, 8.187, 18.218], [3.066, 0.315, 18.294], [1.351, 7.793, 20.213], [10.213, 10.301, 23.402], [3.144, 9.232, 19.716], [8.31, 10.006, 16.622], [5.292, 4.089, 15.66], [3.215, 6.525, 22.014], [6.715, 10.304, 23.4], [10.215, 9.053, 21.814], [5.659, 9.729, 15.819], [6.812, 3.929, 19.703], [3.568, 7.884, 18.176], [1.462, 2.392, 22.305], [8.465, 2.393, 22.303], [3.212, 10.3, 23.4], [8.468, 3.759, 23.78], [10.143, 0.596, 14.591], [6.367, 0.242, 18.168], [3.212, 5.053, 23.405], [6.717, 1.275, 22.011], [6.671, 8.019, 18.281], [4.965, 6.201, 23.831], [8.466, 9.007, 23.772], [4.835, 1.499, 18.494], [3.212, 9.052, 21.814], [5.329, 6.805, 16.621], [0.597, 10.418, 12.327], [3.747, 10.234, 15.308], [5.16, 7.005, 18.448], [1.49, 1.192, 18.546], [1.581, 2.212, 17.058], [8.92, 7.454, 15.9], [3.482, 3.092, 18.456], [10.455, 0.334, 17.979], [9.416, 5.801, 16.226], [10.335, 2.539, 15.725], [5.165, 6.13, 14.542], [3.844, 7.892, 14.74], [7.019, 3.775, 15.665], [9.021, 3.942, 12.074], [7.779, 5.101, 16.534], [3.103, 5.376, 14.96], [2.934, 6.64, 11.503], [1.437, 10.387, 19.994], [9.5, 2.761, 17.788], [10.351, 9.171, 16.248], [2.898, 5.329, 17.582], [1.282, 5.235, 12.965]]}, "structure_after_r2SCAN": {"cell_angstrom": [10.5, 10.5, 29.0], "elements": "O Si Si Si O O O Si O O O O O O O Si O O Si Si O O Si O O Si O O Si O Si O Si O Si O O O Si O O O O O Si Si O O O Si O O O O Si O O Si O O O O O Si O Si O Si Si Si O O O O O Hf O Hf O O Hf Hf Hf Hf Hf O O O Hf O O O O Hf O Hf O O O O O O O O O O O O O Hf O Hf Hf O Hf Hf O O O O Hf Hf O O O Hf O O Hf O Hf Hf Hf O O O Hf O O O O Hf O O O Ho Ge Ge O O O O Ge Ho Ho O Ge O O O O O O Ho O O", "tags": "1110101001101010110001001000111010000111111011110110101010000101001110101111211111112121212222212212122212221221222111112111222111222211221221211111111111111111111111", "positions_angstrom": [[8.972, 9.301, 13.166], [6.118, 8.962, 10.347], [1.195, 9.933, 10.902], [6.634, 8.382, 7.427], [7.178, 4.911, 13.778], [3.826, 2.789, 8.742], [5.388, 10.33, 10.838], [9.465, 2.589, 8.194], [0.504, 2.255, 7.73], [6.594, 3.074, 17.694], [0.35, 8.658, 10.415], [0.215, 10.23, 7.688], [2.298, 7.697, 9.112], [9.564, 5.928, 6.007], [4.862, 7.917, 10.178], [0.152, 10.073, 6.052], [4.866, 10.596, 19.687], [7.036, 5.432, 11.22], [8.408, 1.641, 5.758], [4.251, 2.934, 7.202], [5.741, 6.997, 7.428], [10.114, 4.797, 14.795], [5.97, 5.375, 7.349], [7.142, 5.053, 6.286], [8.796, 6.695, 12.542], [5.689, 0.572, 6.02], [8.088, 7.968, 6.883], [10.138, 7.206, 8.317], [8.656, 2.627, 11.186], [10.347, 5.507, 17.504], [6.38, 4.278, 10.328], [8.391, 1.663, 7.392], [3.619, 3.126, 10.312], [6.766, 9.087, 8.869], [2.854, 0.858, 6.065], [1.548, 0.157, 5.393], [4.211, 0.313, 5.35], [1.227, 0.676, 9.888], [0.707, 7.365, 9.484], [1.076, 6.71, 15.175], [2.328, 4.027, 10.689], [3.93, 0.221, 13.164], [9.477, 2.398, 9.795], [4.683, 4.481, 6.902], [9.733, 0.239, 13.04], [3.292, 7.853, 10.4], [7.229, 8.497, 11.379], [8.899, 1.311, 12.117], [3.076, 2.492, 6.14], [8.072, 5.22, 12.508], [0.676, 5.987, 10.304], [6.43, 4.784, 8.785], [7.136, 2.86, 10.624], [9.149, 4.119, 7.798], [7.958, 8.072, 12.786], [2.651, 0.53, 7.676], [2.849, 9.446, 11.014], [9.586, 7.378, 6.784], [9.504, 0.503, 5.359], [8.792, 3.213, 5.359], [6.974, 1.133, 5.169], [3.532, 1.676, 11.02], [6.045, 9.573, 6.514], [1.397, 5.251, 14.418], [5.433, 1.809, 7.056], [8.686, 4.574, 6.304], [7.967, 2.333, 15.549], [4.058, 0.288, 11.633], [1.805, 5.43, 11.336], [1.196, 0.878, 8.309], [4.857, 4.03, 10.801], [10.424, 8.464, 5.887], [8.469, 2.769, 19.838], [2.048, 9.165, 15.937], [1.242, 2.507, 19.534], [10.344, 6.695, 19.185], [10.338, 1.429, 21.685], [3.215, 4.822, 19.222], [5.097, 8.07, 19.865], [8.722, 5.294, 19.493], [2.875, 7.305, 15.975], [10.158, 3.766, 19.155], [10.244, 9.6, 19.401], [6.668, 9.67, 19.474], [6.838, 5.208, 23.074], [8.897, 7.996, 19.916], [5.089, 9.16, 23.438], [5.351, 2.851, 19.886], [5.089, 7.792, 21.968], [1.269, 5.195, 19.577], [3.333, 3.957, 21.488], [6.838, 6.676, 21.679], [10.341, 3.957, 21.491], [10.337, 5.206, 23.077], [3.336, 1.428, 21.683], [8.363, 1.164, 17.481], [5.085, 3.91, 23.438], [1.59, 9.156, 23.44], [6.844, 7.863, 13.927], [10.337, 6.676, 21.684], [8.513, 10.592, 19.337], [1.59, 3.91, 23.45], [1.587, 1.099, 23.5], [8.588, 1.103, 23.499], [1.725, 3.633, 14.747], [8.584, 6.354, 23.497], [6.845, 3.955, 21.491], [5.089, 1.101, 23.492], [5.28, 5.572, 19.006], [5.088, 2.542, 21.967], [6.845, 9.205, 21.485], [3.303, 3.651, 16.147], [1.587, 7.791, 21.965], [1.586, 6.353, 23.498], [8.588, 7.793, 21.966], [7.017, 8.551, 15.959], [4.349, 1.904, 16.175], [10.446, 8.252, 17.9], [3.154, 0.403, 17.911], [1.512, 7.927, 19.881], [10.338, 10.453, 23.071], [3.237, 9.345, 19.38], [8.414, 10.0, 16.355], [5.311, 4.198, 15.516], [3.339, 6.677, 21.683], [6.84, 10.456, 23.07], [10.34, 9.206, 21.484], [5.7, 9.85, 15.734], [6.96, 4.157, 19.428], [3.734, 8.036, 17.829], [1.587, 2.544, 21.974], [8.59, 2.546, 21.972], [3.337, 10.453, 23.07], [8.593, 3.911, 23.449], [10.197, 0.689, 14.494], [6.537, 0.55, 17.956], [3.337, 5.205, 23.075], [6.841, 1.427, 21.68], [6.787, 8.236, 18.045], [5.089, 6.353, 23.5], [8.591, 9.16, 23.441], [4.889, 1.666, 18.22], [3.337, 9.205, 21.483], [5.615, 6.874, 16.397], [0.67, 10.44, 12.293], [3.781, 10.379, 15.293], [5.312, 7.178, 18.171], [1.557, 1.274, 18.216], [1.654, 2.293, 16.744], [8.933, 7.444, 15.685], [3.501, 3.221, 18.219], [10.515, 0.407, 17.646], [9.368, 5.801, 16.058], [10.393, 2.659, 15.468], [5.31, 6.129, 14.377], [4.0, 7.946, 14.566], [6.918, 3.665, 15.986], [9.051, 3.969, 12.016], [7.821, 5.093, 16.52], [3.148, 5.466, 14.722], [2.971, 6.617, 11.373], [1.548, 10.502, 19.655], [9.608, 2.839, 17.501], [10.413, 9.118, 15.918], [3.018, 5.48, 17.326], [1.225, 5.315, 12.789]]}, "notes_on_the_results": {"known_limit": "Where our DFT code holds a lanthanide's 4f shell in the core, it uses pslibrary's PAW files with an added f projector. That projector was set by agreement with VASP, so a repeat in VASP isn't wholly independent. "}, "run_times": ["melt and quench of 2 cells with the learned potential PET-MAD, 64 runs (166 atoms): 2,345 to 5,804 s each on 4 vCPUs (AMD EPYC, Intel Xeon).", "r²SCAN relaxation in our DFT code, 127 runs (166 atoms): 104 to 1,293 s each on 16 vCPUs (AMD EPYC, Intel Xeon).", "HSE06 single point in our DFT code, 4 runs (166 atoms): 643 to 992 s each on 16 vCPUs (AMD EPYC)."]}